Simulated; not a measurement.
{"series": "the core lines of SiO₂ on Si(001) (model 3) and of stacks of the same bonding, by the channel's share of Ge", "what_changes": "the channel's share of Ge", "about": "These values are gathered from the members' own records, and the series may have further members that aren't given here. A pair of members is compared in the methods that have both. The methods disagree on it if two put it in opposite orders, each by more than any stated margin, and it's otherwise too close to tell if one is within that margin. Signs are counted likewise. A percentage is null where the mean size is within the margin. Agreement between methods doesn't show that they're right.", "quantities": [{"quantity": "the mean Si 2p binding energy from the valence edge of the first layer, in eV, in layer 1", "methods_and_checks": [{"for": ["0% (Si, in a stack of SiO₂ on Si(001) (model 3))"], "about": "XPS binding energies by ΔSCF in VASP 6.6.1, with plane waves to 420 eV and PAW potentials, in the screened hybrid HSE06, the meta-GGA r²SCAN and the GGA PBEsol, each self-consistent. A binding energy is the total energy with one core electron taken from one atom, less the ground state's, with the atoms held. The valence electrons relax about the hole. The hole is spherical and has no spin, and the other core electrons are frozen, so there are no multiplets, spin–orbit splittings, satellites or widths. The structures were relaxed beforehand in our DFT code's HSE06. The runs have the one k-point (¼, ¼, ¼). The electron leaves the cell, and the hole's periodic images are removed by this study's own solution of Komsa and Pasquarello's model, with the layers' calculated optical permittivities. That leaves a lone hole at its nearest interface, with the thick layer on each side going on for ever, and with any layer of under 8.5 Å between them as it is. No layer has free carriers. Each binding energy is calculated as a difference from the same line in a gas, and put on an absolute scale by the measured Si 2p at 107.3 eV in SiH₄ (as given in Ozaki, arXiv:1607.05544, 2016). A shift uses no measured value. The valence edge of Si is its bulk's, at the layer's middle in the clean stack, in each functional's own bands, and a crystal's includes spin–orbit coupling. Its distance from this cell's last filled level is our DFT code's, with r²SCAN's for PBEsol. A measurement from the Fermi level is higher by that level's height over the edge. Against measurements, this study's HSE06 values (r²SCAN's at metals) were off on average by 0.32 eV (28.4%) in 55 shifts of atoms at interfaces or defects (with the right sign in 50 of the 51 of 0.3 eV or more), 0.33 eV (12.1%) in 16 shifts between layers (with the right sign in 16 of the 16 of 0.3 eV or more) and 0.42 eV (42% of a typical shift of 1 eV) in 38 lines counted from another element's or from a metal's Fermi level. Our marks are 25% with nine right signs in ten for each of the first two groups, and 0.5 eV for the third. By those, the first misses. Without GeO₂'s values, whose miss led us to change Ge's PAW file, the first group was 0.29 eV (26.6%) off, and the first misses. 49 more measured values have no calculated one. A measured peak's assignment to a bonding is itself often inferred, and some were measured on another shell, as Ga's and Ge's 3d. Of the shifts in the first two groups, Si's 36 were 0.20 eV (10.8%) off. As a test of the frozen core, HSE06's shifts between gas molecules were set against all-electron ΔSCF in PySCF: Si 2p was, on average over 5 shifts, 0.26 eV (12%) too large. Each value is a layer's mean, in one small model, and atoms of one bonding differ by a few tenths of an eV in a glass. The core is frozen but for the hole."}, {"for": ["25% (Si₀.₇₅Ge₀.₂₅, in a stack of SiO₂ on strained Si₀.₇₅Ge₀.₂₅(001))"], "about": "XPS binding energies by ΔSCF in VASP 6.6.1, with plane waves to 420 eV and PAW potentials, in the screened hybrid HSE06, the meta-GGA r²SCAN and the GGA PBEsol, each self-consistent. A binding energy is the total energy with one core electron taken from one atom, less the ground state's, with the atoms held. The valence electrons relax about the hole. The hole is spherical and has no spin, and the other core electrons are frozen, so there are no multiplets, spin–orbit splittings, satellites or widths. The structures were relaxed beforehand in our DFT code's HSE06. The runs have the one k-point (¼, ¼, ¼). The electron leaves the cell, and the hole's periodic images are removed by this study's own solution of Komsa and Pasquarello's model, with the layers' calculated optical permittivities. That leaves a lone hole at its nearest interface, with the thick layer on each side going on for ever, and with any layer of under 8.5 Å between them as it is. No layer has free carriers. Each binding energy is calculated as a difference from the same line in a gas, and put on an absolute scale by the measured Si 2p at 107.3 eV in SiH₄ (as given in Ozaki, arXiv:1607.05544, 2016). A shift uses no measured value. The valence edge of Si₀.₇₅Ge₀.₂₅ is its bulk's, at the layer's middle in the clean stack, in each functional's own bands, and a crystal's includes spin–orbit coupling. Its distance from this cell's last filled level is our DFT code's, with r²SCAN's for PBEsol. A measurement from the Fermi level is higher by that level's height over the edge. Against measurements, this study's HSE06 values (r²SCAN's at metals) were off on average by 0.32 eV (28.4%) in 55 shifts of atoms at interfaces or defects (with the right sign in 50 of the 51 of 0.3 eV or more), 0.33 eV (12.1%) in 16 shifts between layers (with the right sign in 16 of the 16 of 0.3 eV or more) and 0.42 eV (42% of a typical shift of 1 eV) in 38 lines counted from another element's or from a metal's Fermi level. Our marks are 25% with nine right signs in ten for each of the first two groups, and 0.5 eV for the third. By those, the first misses. Without GeO₂'s values, whose miss led us to change Ge's PAW file, the first group was 0.29 eV (26.6%) off, and the first misses. 49 more measured values have no calculated one. A measured peak's assignment to a bonding is itself often inferred, and some were measured on another shell, as Ga's and Ge's 3d. Of the shifts in the first two groups, Si's 36 were 0.20 eV (10.8%) off. As a test of the frozen core, HSE06's shifts between gas molecules were set against all-electron ΔSCF in PySCF: Si 2p was, on average over 5 shifts, 0.26 eV (12%) too large. Each value is a layer's mean, in one small model, and atoms of one bonding differ by a few tenths of an eV in a glass. The core is frozen but for the hole."}, {"for": ["50% (Si₀.₅Ge₀.₅, in a stack of SiO₂ on strained Si₀.₅Ge₀.₅(001))"], "about": "XPS binding energies by ΔSCF in VASP 6.6.1, with plane waves to 420 eV and PAW potentials, in the screened hybrid HSE06, the meta-GGA r²SCAN and the GGA PBEsol, each self-consistent. A binding energy is the total energy with one core electron taken from one atom, less the ground state's, with the atoms held. The valence electrons relax about the hole. The hole is spherical and has no spin, and the other core electrons are frozen, so there are no multiplets, spin–orbit splittings, satellites or widths. The structures were relaxed beforehand in our DFT code's HSE06. The runs have the one k-point (¼, ¼, ¼). The electron leaves the cell, and the hole's periodic images are removed by this study's own solution of Komsa and Pasquarello's model, with the layers' calculated optical permittivities. That leaves a lone hole at its nearest interface, with the thick layer on each side going on for ever, and with any layer of under 8.5 Å between them as it is. No layer has free carriers. Each binding energy is calculated as a difference from the same line in a gas, and put on an absolute scale by the measured Si 2p at 107.3 eV in SiH₄ (as given in Ozaki, arXiv:1607.05544, 2016). A shift uses no measured value. The valence edge of Si₀.₅Ge₀.₅ is its bulk's, at the layer's middle in the clean stack, in each functional's own bands, and a crystal's includes spin–orbit coupling. Its distance from this cell's last filled level is our DFT code's, with r²SCAN's for PBEsol. A measurement from the Fermi level is higher by that level's height over the edge. Against measurements, this study's HSE06 values (r²SCAN's at metals) were off on average by 0.32 eV (28.4%) in 55 shifts of atoms at interfaces or defects (with the right sign in 50 of the 51 of 0.3 eV or more), 0.33 eV (12.1%) in 16 shifts between layers (with the right sign in 16 of the 16 of 0.3 eV or more) and 0.42 eV (42% of a typical shift of 1 eV) in 38 lines counted from another element's or from a metal's Fermi level. Our marks are 25% with nine right signs in ten for each of the first two groups, and 0.5 eV for the third. By those, the first misses. Without GeO₂'s values, whose miss led us to change Ge's PAW file, the first group was 0.29 eV (26.6%) off, and the first misses. 49 more measured values have no calculated one. A measured peak's assignment to a bonding is itself often inferred, and some were measured on another shell, as Ga's and Ge's 3d. Of the shifts in the first two groups, Si's 36 were 0.20 eV (10.8%) off. As a test of the frozen core, HSE06's shifts between gas molecules were set against all-electron ΔSCF in PySCF: Si 2p was, on average over 5 shifts, 0.26 eV (12%) too large. Each value is a layer's mean, in one small model, and atoms of one bonding differ by a few tenths of an eV in a glass. The core is frozen but for the hole."}], "members": [{"member": "0% (Si, in a stack of SiO₂ on Si(001) (model 3))", "note": "The disorder of so small a cell leaves a built-in field of about 0.5 V/nm in the film, in HSE06, which shifts its levels with depth. In our DFT code's HSE06 its barrier for holes from Si into amorphous SiO₂, as a mean over its interfaces, is 0.69 eV (15%) under the median of 4 laboratories' measurements.", "HSE06": 99.15, "r²SCAN": 99.28, "PBEsol": 99.6}, {"member": "25% (Si₀.₇₅Ge₀.₂₅, in a stack of SiO₂ on strained Si₀.₇₅Ge₀.₂₅(001))", "note": "The disorder of so small a cell leaves a built-in field of about 0.5 V/nm in the film, in HSE06, which shifts its levels with depth. The alloy's order has two planes of pure Si and two of half Ge in turn, which a trend with depth will follow. The three planes beside interface 2 have no Ge.", "HSE06": 99.41, "r²SCAN": 99.53, "PBEsol": 99.84}, {"member": "50% (Si₀.₅Ge₀.₅, in a stack of SiO₂ on strained Si₀.₅Ge₀.₅(001))", "note": "The disorder of so small a cell leaves a built-in field of about 0.5 V/nm in the film, in HSE06, which shifts its levels with depth. In our DFT code's HSE06 its barrier for electrons from Si₀.₅Ge₀.₅ into amorphous SiO₂, as a mean over its interfaces, is 0.70 eV (23%) under one laboratory's measurement.", "HSE06": 99.67, "r²SCAN": 99.78, "PBEsol": 100.07}], "agreement": {"margin": 0.1, "all methods": {"on_each_member's_sign": {"agree": 3, "disagree": 0}, "on_each_pair's_order": {"agree": 3, "disagree": 0}}, "r²SCAN against HSE06": {"on_each_member's_sign": {"agree": 3, "disagree": 0}, "on_each_pair's_order": {"agree": 3, "disagree": 0}, "mean_difference": 0.12, "mean_absolute_difference_as_percent_of_the_mean_size": 0.1, "mean_absolute_difference_in_changes_between_members_as_percent_of_their_mean_size": 3.8}, "PBEsol against HSE06": {"on_each_member's_sign": {"agree": 3, "disagree": 0}, "on_each_pair's_order": {"agree": 3, "disagree": 0}, "mean_difference": 0.427, "mean_absolute_difference_as_percent_of_the_mean_size": 0.4, "mean_absolute_difference_in_changes_between_members_as_percent_of_their_mean_size": 9.6}}}, {"quantity": "the mean O 1s binding energy from the valence edge of the first layer, in eV, in layer 2", "methods_and_checks": [{"for": ["0% (amorphous SiO₂, in a stack of SiO₂ on Si(001) (model 3))"], "about": "XPS binding energies by ΔSCF in VASP 6.6.1, with plane waves to 420 eV and PAW potentials, in the screened hybrid HSE06, the meta-GGA r²SCAN and the GGA PBEsol, each self-consistent. A binding energy is the total energy with one core electron taken from one atom, less the ground state's, with the atoms held. The valence electrons relax about the hole. The hole is spherical and has no spin, and the other core electrons are frozen, so there are no multiplets, spin–orbit splittings, satellites or widths. The structures were relaxed beforehand in our DFT code's HSE06. The runs have the one k-point (¼, ¼, ¼). The electron leaves the cell, and the hole's periodic images are removed by this study's own solution of Komsa and Pasquarello's model, with the layers' calculated optical permittivities. That leaves a lone hole at its nearest interface, with the thick layer on each side going on for ever, and with any layer of under 8.5 Å between them as it is. No layer has free carriers. Each binding energy is calculated as a difference from the same line in a gas, and put on an absolute scale by the measured O 1s at 539.9 eV in H₂O (as given in Huang, J. Chem. Theory Comput., 20, 7990, 2024). A shift uses no measured value. The valence edge of Si is its bulk's, at the layer's middle in the clean stack, in each functional's own bands, and a crystal's includes spin–orbit coupling. Its distance from this cell's last filled level is our DFT code's, with r²SCAN's for PBEsol. A measurement from the Fermi level is higher by that level's height over the edge. Against measurements, this study's HSE06 values (r²SCAN's at metals) were off on average by 0.32 eV (28.4%) in 55 shifts of atoms at interfaces or defects (with the right sign in 50 of the 51 of 0.3 eV or more), 0.33 eV (12.1%) in 16 shifts between layers (with the right sign in 16 of the 16 of 0.3 eV or more) and 0.42 eV (42% of a typical shift of 1 eV) in 38 lines counted from another element's or from a metal's Fermi level. Our marks are 25% with nine right signs in ten for each of the first two groups, and 0.5 eV for the third. By those, the first misses. Without GeO₂'s values, whose miss led us to change Ge's PAW file, the first group was 0.29 eV (26.6%) off, and the first misses. 49 more measured values have no calculated one. A measured peak's assignment to a bonding is itself often inferred, and some were measured on another shell, as Ga's and Ge's 3d. Of the shifts in the first two groups, O's 12 were 0.50 eV (32.1%) off. As a test of the frozen core, HSE06's shifts between gas molecules were set against all-electron ΔSCF in PySCF: O 1s was, on average over 15 shifts, 0.02 eV (1%) off. Each value is a layer's mean, in one small model, and atoms of one bonding differ by a few tenths of an eV in a glass. The core is frozen but for the hole."}, {"for": ["25% (amorphous SiO₂, in a stack of SiO₂ on strained Si₀.₇₅Ge₀.₂₅(001))"], "about": "XPS binding energies by ΔSCF in VASP 6.6.1, with plane waves to 420 eV and PAW potentials, in the screened hybrid HSE06, the meta-GGA r²SCAN and the GGA PBEsol, each self-consistent. A binding energy is the total energy with one core electron taken from one atom, less the ground state's, with the atoms held. The valence electrons relax about the hole. The hole is spherical and has no spin, and the other core electrons are frozen, so there are no multiplets, spin–orbit splittings, satellites or widths. The structures were relaxed beforehand in our DFT code's HSE06. The runs have the one k-point (¼, ¼, ¼). The electron leaves the cell, and the hole's periodic images are removed by this study's own solution of Komsa and Pasquarello's model, with the layers' calculated optical permittivities. That leaves a lone hole at its nearest interface, with the thick layer on each side going on for ever, and with any layer of under 8.5 Å between them as it is. No layer has free carriers. Each binding energy is calculated as a difference from the same line in a gas, and put on an absolute scale by the measured O 1s at 539.9 eV in H₂O (as given in Huang, J. Chem. Theory Comput., 20, 7990, 2024). A shift uses no measured value. The valence edge of Si₀.₇₅Ge₀.₂₅ is its bulk's, at the layer's middle in the clean stack, in each functional's own bands, and a crystal's includes spin–orbit coupling. Its distance from this cell's last filled level is our DFT code's, with r²SCAN's for PBEsol. A measurement from the Fermi level is higher by that level's height over the edge. Against measurements, this study's HSE06 values (r²SCAN's at metals) were off on average by 0.32 eV (28.4%) in 55 shifts of atoms at interfaces or defects (with the right sign in 50 of the 51 of 0.3 eV or more), 0.33 eV (12.1%) in 16 shifts between layers (with the right sign in 16 of the 16 of 0.3 eV or more) and 0.42 eV (42% of a typical shift of 1 eV) in 38 lines counted from another element's or from a metal's Fermi level. Our marks are 25% with nine right signs in ten for each of the first two groups, and 0.5 eV for the third. By those, the first misses. Without GeO₂'s values, whose miss led us to change Ge's PAW file, the first group was 0.29 eV (26.6%) off, and the first misses. 49 more measured values have no calculated one. A measured peak's assignment to a bonding is itself often inferred, and some were measured on another shell, as Ga's and Ge's 3d. Of the shifts in the first two groups, O's 12 were 0.50 eV (32.1%) off. As a test of the frozen core, HSE06's shifts between gas molecules were set against all-electron ΔSCF in PySCF: O 1s was, on average over 15 shifts, 0.02 eV (1%) off. Each value is a layer's mean, in one small model, and atoms of one bonding differ by a few tenths of an eV in a glass. The core is frozen but for the hole."}, {"for": ["50% (amorphous SiO₂, in a stack of SiO₂ on strained Si₀.₅Ge₀.₅(001))"], "about": "XPS binding energies by ΔSCF in VASP 6.6.1, with plane waves to 420 eV and PAW potentials, in the screened hybrid HSE06, the meta-GGA r²SCAN and the GGA PBEsol, each self-consistent. A binding energy is the total energy with one core electron taken from one atom, less the ground state's, with the atoms held. The valence electrons relax about the hole. The hole is spherical and has no spin, and the other core electrons are frozen, so there are no multiplets, spin–orbit splittings, satellites or widths. The structures were relaxed beforehand in our DFT code's HSE06. The runs have the one k-point (¼, ¼, ¼). The electron leaves the cell, and the hole's periodic images are removed by this study's own solution of Komsa and Pasquarello's model, with the layers' calculated optical permittivities. That leaves a lone hole at its nearest interface, with the thick layer on each side going on for ever, and with any layer of under 8.5 Å between them as it is. No layer has free carriers. Each binding energy is calculated as a difference from the same line in a gas, and put on an absolute scale by the measured O 1s at 539.9 eV in H₂O (as given in Huang, J. Chem. Theory Comput., 20, 7990, 2024). A shift uses no measured value. The valence edge of Si₀.₅Ge₀.₅ is its bulk's, at the layer's middle in the clean stack, in each functional's own bands, and a crystal's includes spin–orbit coupling. Its distance from this cell's last filled level is our DFT code's, with r²SCAN's for PBEsol. A measurement from the Fermi level is higher by that level's height over the edge. Against measurements, this study's HSE06 values (r²SCAN's at metals) were off on average by 0.32 eV (28.4%) in 55 shifts of atoms at interfaces or defects (with the right sign in 50 of the 51 of 0.3 eV or more), 0.33 eV (12.1%) in 16 shifts between layers (with the right sign in 16 of the 16 of 0.3 eV or more) and 0.42 eV (42% of a typical shift of 1 eV) in 38 lines counted from another element's or from a metal's Fermi level. Our marks are 25% with nine right signs in ten for each of the first two groups, and 0.5 eV for the third. By those, the first misses. Without GeO₂'s values, whose miss led us to change Ge's PAW file, the first group was 0.29 eV (26.6%) off, and the first misses. 49 more measured values have no calculated one. A measured peak's assignment to a bonding is itself often inferred, and some were measured on another shell, as Ga's and Ge's 3d. Of the shifts in the first two groups, O's 12 were 0.50 eV (32.1%) off. As a test of the frozen core, HSE06's shifts between gas molecules were set against all-electron ΔSCF in PySCF: O 1s was, on average over 15 shifts, 0.02 eV (1%) off. Each value is a layer's mean, in one small model, and atoms of one bonding differ by a few tenths of an eV in a glass. The core is frozen but for the hole."}], "members": [{"member": "0% (amorphous SiO₂, in a stack of SiO₂ on Si(001) (model 3))", "note": "The disorder of so small a cell leaves a built-in field of about 0.5 V/nm in the film, in HSE06, which shifts its levels with depth. In our DFT code's HSE06 its barrier for holes from Si into amorphous SiO₂, as a mean over its interfaces, is 0.69 eV (15%) under the median of 4 laboratories' measurements.", "HSE06": 532.31, "r²SCAN": 532.62, "PBEsol": 532.79}, {"member": "25% (amorphous SiO₂, in a stack of SiO₂ on strained Si₀.₇₅Ge₀.₂₅(001))", "note": "The disorder of so small a cell leaves a built-in field of about 0.5 V/nm in the film, in HSE06, which shifts its levels with depth. The alloy's order has two planes of pure Si and two of half Ge in turn, which a trend with depth will follow. The three planes beside interface 2 have no Ge.", "HSE06": 532.59, "r²SCAN": 532.88, "PBEsol": 533.03}, {"member": "50% (amorphous SiO₂, in a stack of SiO₂ on strained Si₀.₅Ge₀.₅(001))", "note": "The disorder of so small a cell leaves a built-in field of about 0.5 V/nm in the film, in HSE06, which shifts its levels with depth. In our DFT code's HSE06 its barrier for electrons from Si₀.₅Ge₀.₅ into amorphous SiO₂, as a mean over its interfaces, is 0.70 eV (23%) under one laboratory's measurement.", "HSE06": 532.85, "r²SCAN": 533.13, "PBEsol": 533.27}], "agreement": {"margin": 0.1, "all methods": {"on_each_member's_sign": {"agree": 3, "disagree": 0}, "on_each_pair's_order": {"agree": 3, "disagree": 0}}, "r²SCAN against HSE06": {"on_each_member's_sign": {"agree": 3, "disagree": 0}, "on_each_pair's_order": {"agree": 3, "disagree": 0}, "mean_difference": 0.293, "mean_absolute_difference_as_percent_of_the_mean_size": 0.1, "mean_absolute_difference_in_changes_between_members_as_percent_of_their_mean_size": 5.6}, "PBEsol against HSE06": {"on_each_member's_sign": {"agree": 3, "disagree": 0}, "on_each_pair's_order": {"agree": 3, "disagree": 0}, "mean_difference": 0.447, "mean_absolute_difference_as_percent_of_the_mean_size": 0.1, "mean_absolute_difference_in_changes_between_members_as_percent_of_their_mean_size": 11.1}}}, {"quantity": "the mean Si 2p binding energy from the valence edge of the first layer, in eV, in layer 2", "methods_and_checks": [{"for": ["0% (amorphous SiO₂, in a stack of SiO₂ on Si(001) (model 3))"], "about": "XPS binding energies by ΔSCF in VASP 6.6.1, with plane waves to 420 eV and PAW potentials, in the screened hybrid HSE06, the meta-GGA r²SCAN and the GGA PBEsol, each self-consistent. A binding energy is the total energy with one core electron taken from one atom, less the ground state's, with the atoms held. The valence electrons relax about the hole. The hole is spherical and has no spin, and the other core electrons are frozen, so there are no multiplets, spin–orbit splittings, satellites or widths. The structures were relaxed beforehand in our DFT code's HSE06. The runs have the one k-point (¼, ¼, ¼). The electron leaves the cell, and the hole's periodic images are removed by this study's own solution of Komsa and Pasquarello's model, with the layers' calculated optical permittivities. That leaves a lone hole at its nearest interface, with the thick layer on each side going on for ever, and with any layer of under 8.5 Å between them as it is. No layer has free carriers. Each binding energy is calculated as a difference from the same line in a gas, and put on an absolute scale by the measured Si 2p at 107.3 eV in SiH₄ (as given in Ozaki, arXiv:1607.05544, 2016). A shift uses no measured value. The valence edge of Si is its bulk's, at the layer's middle in the clean stack, in each functional's own bands, and a crystal's includes spin–orbit coupling. Its distance from this cell's last filled level is our DFT code's, with r²SCAN's for PBEsol. A measurement from the Fermi level is higher by that level's height over the edge. Against measurements, this study's HSE06 values (r²SCAN's at metals) were off on average by 0.32 eV (28.4%) in 55 shifts of atoms at interfaces or defects (with the right sign in 50 of the 51 of 0.3 eV or more), 0.33 eV (12.1%) in 16 shifts between layers (with the right sign in 16 of the 16 of 0.3 eV or more) and 0.42 eV (42% of a typical shift of 1 eV) in 38 lines counted from another element's or from a metal's Fermi level. Our marks are 25% with nine right signs in ten for each of the first two groups, and 0.5 eV for the third. By those, the first misses. Without GeO₂'s values, whose miss led us to change Ge's PAW file, the first group was 0.29 eV (26.6%) off, and the first misses. 49 more measured values have no calculated one. A measured peak's assignment to a bonding is itself often inferred, and some were measured on another shell, as Ga's and Ge's 3d. Of the shifts in the first two groups, Si's 36 were 0.20 eV (10.8%) off. As a test of the frozen core, HSE06's shifts between gas molecules were set against all-electron ΔSCF in PySCF: Si 2p was, on average over 5 shifts, 0.26 eV (12%) too large. Each value is a layer's mean, in one small model, and atoms of one bonding differ by a few tenths of an eV in a glass. The core is frozen but for the hole."}, {"for": ["25% (amorphous SiO₂, in a stack of SiO₂ on strained Si₀.₇₅Ge₀.₂₅(001))"], "about": "XPS binding energies by ΔSCF in VASP 6.6.1, with plane waves to 420 eV and PAW potentials, in the screened hybrid HSE06, the meta-GGA r²SCAN and the GGA PBEsol, each self-consistent. A binding energy is the total energy with one core electron taken from one atom, less the ground state's, with the atoms held. The valence electrons relax about the hole. The hole is spherical and has no spin, and the other core electrons are frozen, so there are no multiplets, spin–orbit splittings, satellites or widths. The structures were relaxed beforehand in our DFT code's HSE06. The runs have the one k-point (¼, ¼, ¼). The electron leaves the cell, and the hole's periodic images are removed by this study's own solution of Komsa and Pasquarello's model, with the layers' calculated optical permittivities. That leaves a lone hole at its nearest interface, with the thick layer on each side going on for ever, and with any layer of under 8.5 Å between them as it is. No layer has free carriers. Each binding energy is calculated as a difference from the same line in a gas, and put on an absolute scale by the measured Si 2p at 107.3 eV in SiH₄ (as given in Ozaki, arXiv:1607.05544, 2016). A shift uses no measured value. The valence edge of Si₀.₇₅Ge₀.₂₅ is its bulk's, at the layer's middle in the clean stack, in each functional's own bands, and a crystal's includes spin–orbit coupling. Its distance from this cell's last filled level is our DFT code's, with r²SCAN's for PBEsol. A measurement from the Fermi level is higher by that level's height over the edge. Against measurements, this study's HSE06 values (r²SCAN's at metals) were off on average by 0.32 eV (28.4%) in 55 shifts of atoms at interfaces or defects (with the right sign in 50 of the 51 of 0.3 eV or more), 0.33 eV (12.1%) in 16 shifts between layers (with the right sign in 16 of the 16 of 0.3 eV or more) and 0.42 eV (42% of a typical shift of 1 eV) in 38 lines counted from another element's or from a metal's Fermi level. Our marks are 25% with nine right signs in ten for each of the first two groups, and 0.5 eV for the third. By those, the first misses. Without GeO₂'s values, whose miss led us to change Ge's PAW file, the first group was 0.29 eV (26.6%) off, and the first misses. 49 more measured values have no calculated one. A measured peak's assignment to a bonding is itself often inferred, and some were measured on another shell, as Ga's and Ge's 3d. Of the shifts in the first two groups, Si's 36 were 0.20 eV (10.8%) off. As a test of the frozen core, HSE06's shifts between gas molecules were set against all-electron ΔSCF in PySCF: Si 2p was, on average over 5 shifts, 0.26 eV (12%) too large. Each value is a layer's mean, in one small model, and atoms of one bonding differ by a few tenths of an eV in a glass. The core is frozen but for the hole."}, {"for": ["50% (amorphous SiO₂, in a stack of SiO₂ on strained Si₀.₅Ge₀.₅(001))"], "about": "XPS binding energies by ΔSCF in VASP 6.6.1, with plane waves to 420 eV and PAW potentials, in the screened hybrid HSE06, the meta-GGA r²SCAN and the GGA PBEsol, each self-consistent. A binding energy is the total energy with one core electron taken from one atom, less the ground state's, with the atoms held. The valence electrons relax about the hole. The hole is spherical and has no spin, and the other core electrons are frozen, so there are no multiplets, spin–orbit splittings, satellites or widths. The structures were relaxed beforehand in our DFT code's HSE06. The runs have the one k-point (¼, ¼, ¼). The electron leaves the cell, and the hole's periodic images are removed by this study's own solution of Komsa and Pasquarello's model, with the layers' calculated optical permittivities. That leaves a lone hole at its nearest interface, with the thick layer on each side going on for ever, and with any layer of under 8.5 Å between them as it is. No layer has free carriers. Each binding energy is calculated as a difference from the same line in a gas, and put on an absolute scale by the measured Si 2p at 107.3 eV in SiH₄ (as given in Ozaki, arXiv:1607.05544, 2016). A shift uses no measured value. The valence edge of Si₀.₅Ge₀.₅ is its bulk's, at the layer's middle in the clean stack, in each functional's own bands, and a crystal's includes spin–orbit coupling. Its distance from this cell's last filled level is our DFT code's, with r²SCAN's for PBEsol. A measurement from the Fermi level is higher by that level's height over the edge. Against measurements, this study's HSE06 values (r²SCAN's at metals) were off on average by 0.32 eV (28.4%) in 55 shifts of atoms at interfaces or defects (with the right sign in 50 of the 51 of 0.3 eV or more), 0.33 eV (12.1%) in 16 shifts between layers (with the right sign in 16 of the 16 of 0.3 eV or more) and 0.42 eV (42% of a typical shift of 1 eV) in 38 lines counted from another element's or from a metal's Fermi level. Our marks are 25% with nine right signs in ten for each of the first two groups, and 0.5 eV for the third. By those, the first misses. Without GeO₂'s values, whose miss led us to change Ge's PAW file, the first group was 0.29 eV (26.6%) off, and the first misses. 49 more measured values have no calculated one. A measured peak's assignment to a bonding is itself often inferred, and some were measured on another shell, as Ga's and Ge's 3d. Of the shifts in the first two groups, Si's 36 were 0.20 eV (10.8%) off. As a test of the frozen core, HSE06's shifts between gas molecules were set against all-electron ΔSCF in PySCF: Si 2p was, on average over 5 shifts, 0.26 eV (12%) too large. Each value is a layer's mean, in one small model, and atoms of one bonding differ by a few tenths of an eV in a glass. The core is frozen but for the hole."}], "members": [{"member": "0% (amorphous SiO₂, in a stack of SiO₂ on Si(001) (model 3))", "note": "The disorder of so small a cell leaves a built-in field of about 0.5 V/nm in the film, in HSE06, which shifts its levels with depth. In our DFT code's HSE06 its barrier for holes from Si into amorphous SiO₂, as a mean over its interfaces, is 0.69 eV (15%) under the median of 4 laboratories' measurements.", "HSE06": 103.33, "r²SCAN": 103.57, "PBEsol": 103.5}, {"member": "25% (amorphous SiO₂, in a stack of SiO₂ on strained Si₀.₇₅Ge₀.₂₅(001))", "note": "The disorder of so small a cell leaves a built-in field of about 0.5 V/nm in the film, in HSE06, which shifts its levels with depth. The alloy's order has two planes of pure Si and two of half Ge in turn, which a trend with depth will follow. The three planes beside interface 2 have no Ge.", "HSE06": 103.6, "r²SCAN": 103.83, "PBEsol": 103.75}, {"member": "50% (amorphous SiO₂, in a stack of SiO₂ on strained Si₀.₅Ge₀.₅(001))", "note": "The disorder of so small a cell leaves a built-in field of about 0.5 V/nm in the film, in HSE06, which shifts its levels with depth. In our DFT code's HSE06 its barrier for electrons from Si₀.₅Ge₀.₅ into amorphous SiO₂, as a mean over its interfaces, is 0.70 eV (23%) under one laboratory's measurement.", "HSE06": 103.86, "r²SCAN": 104.08, "PBEsol": 103.98}], "agreement": {"margin": 0.1, "all methods": {"on_each_member's_sign": {"agree": 3, "disagree": 0}, "on_each_pair's_order": {"agree": 3, "disagree": 0}}, "r²SCAN against HSE06": {"on_each_member's_sign": {"agree": 3, "disagree": 0}, "on_each_pair's_order": {"agree": 3, "disagree": 0}, "mean_difference": 0.23, "mean_absolute_difference_as_percent_of_the_mean_size": 0.2, "mean_absolute_difference_in_changes_between_members_as_percent_of_their_mean_size": 3.8}, "PBEsol against HSE06": {"on_each_member's_sign": {"agree": 3, "disagree": 0}, "on_each_pair's_order": {"agree": 3, "disagree": 0}, "mean_difference": 0.147, "mean_absolute_difference_as_percent_of_the_mean_size": 0.1, "mean_absolute_difference_in_changes_between_members_as_percent_of_their_mean_size": 9.4}}}, {"quantity": "the mean Ge 2p binding energy from the valence edge of the first layer, less that of gaseous GeH₄ from the vacuum, in eV, in layer 1", "methods_and_checks": [{"for": ["25% (Si₀.₇₅Ge₀.₂₅, in a stack of SiO₂ on strained Si₀.₇₅Ge₀.₂₅(001))"], "about": "XPS binding energies by ΔSCF in VASP 6.6.1, with plane waves to 420 eV and PAW potentials, in the screened hybrid HSE06, the meta-GGA r²SCAN and the GGA PBEsol, each self-consistent. A binding energy is the total energy with one core electron taken from one atom, less the ground state's, with the atoms held. The valence electrons relax about the hole. The hole is spherical and has no spin, and the other core electrons are frozen, so there are no multiplets, spin–orbit splittings, satellites or widths. The structures were relaxed beforehand in our DFT code's HSE06. The runs have the one k-point (¼, ¼, ¼). The electron leaves the cell, and the hole's periodic images are removed by this study's own solution of Komsa and Pasquarello's model, with the layers' calculated optical permittivities. That leaves a lone hole at its nearest interface, with the thick layer on each side going on for ever, and with any layer of under 8.5 Å between them as it is. No layer has free carriers. Each binding energy is calculated as a difference from the same line in a gas. A shift uses no measured value. The valence edge of Si₀.₇₅Ge₀.₂₅ is its bulk's, at the layer's middle in the clean stack, in each functional's own bands, and a crystal's includes spin–orbit coupling. Its distance from this cell's last filled level is our DFT code's, with r²SCAN's for PBEsol. A measurement from the Fermi level is higher by that level's height over the edge. Against measurements, this study's HSE06 values (r²SCAN's at metals) were off on average by 0.32 eV (28.4%) in 55 shifts of atoms at interfaces or defects (with the right sign in 50 of the 51 of 0.3 eV or more), 0.33 eV (12.1%) in 16 shifts between layers (with the right sign in 16 of the 16 of 0.3 eV or more) and 0.42 eV (42% of a typical shift of 1 eV) in 38 lines counted from another element's or from a metal's Fermi level. Our marks are 25% with nine right signs in ten for each of the first two groups, and 0.5 eV for the third. By those, the first misses. Without GeO₂'s values, whose miss led us to change Ge's PAW file, the first group was 0.29 eV (26.6%) off, and the first misses. 49 more measured values have no calculated one. A measured peak's assignment to a bonding is itself often inferred, and some were measured on another shell, as Ga's and Ge's 3d. Of the shifts in the first two groups, Ge's 5 were 0.70 eV (39%) off, too small. As a test of the frozen core, HSE06's shifts between gas molecules were set against all-electron ΔSCF in PySCF: Ge 2p was, on average over 4 shifts, 0.04 eV (1%) too large. Each value is a layer's mean, in one small model, and atoms of one bonding differ by a few tenths of an eV in a glass. The core is frozen but for the hole."}, {"for": ["50% (Si₀.₅Ge₀.₅, in a stack of SiO₂ on strained Si₀.₅Ge₀.₅(001))"], "about": "XPS binding energies by ΔSCF in VASP 6.6.1, with plane waves to 420 eV and PAW potentials, in the screened hybrid HSE06, the meta-GGA r²SCAN and the GGA PBEsol, each self-consistent. A binding energy is the total energy with one core electron taken from one atom, less the ground state's, with the atoms held. The valence electrons relax about the hole. The hole is spherical and has no spin, and the other core electrons are frozen, so there are no multiplets, spin–orbit splittings, satellites or widths. The structures were relaxed beforehand in our DFT code's HSE06. The runs have the one k-point (¼, ¼, ¼). The electron leaves the cell, and the hole's periodic images are removed by this study's own solution of Komsa and Pasquarello's model, with the layers' calculated optical permittivities. That leaves a lone hole at its nearest interface, with the thick layer on each side going on for ever, and with any layer of under 8.5 Å between them as it is. No layer has free carriers. Each binding energy is calculated as a difference from the same line in a gas. A shift uses no measured value. The valence edge of Si₀.₅Ge₀.₅ is its bulk's, at the layer's middle in the clean stack, in each functional's own bands, and a crystal's includes spin–orbit coupling. Its distance from this cell's last filled level is our DFT code's, with r²SCAN's for PBEsol. A measurement from the Fermi level is higher by that level's height over the edge. Against measurements, this study's HSE06 values (r²SCAN's at metals) were off on average by 0.32 eV (28.4%) in 55 shifts of atoms at interfaces or defects (with the right sign in 50 of the 51 of 0.3 eV or more), 0.33 eV (12.1%) in 16 shifts between layers (with the right sign in 16 of the 16 of 0.3 eV or more) and 0.42 eV (42% of a typical shift of 1 eV) in 38 lines counted from another element's or from a metal's Fermi level. Our marks are 25% with nine right signs in ten for each of the first two groups, and 0.5 eV for the third. By those, the first misses. Without GeO₂'s values, whose miss led us to change Ge's PAW file, the first group was 0.29 eV (26.6%) off, and the first misses. 49 more measured values have no calculated one. A measured peak's assignment to a bonding is itself often inferred, and some were measured on another shell, as Ga's and Ge's 3d. Of the shifts in the first two groups, Ge's 5 were 0.70 eV (39%) off, too small. As a test of the frozen core, HSE06's shifts between gas molecules were set against all-electron ΔSCF in PySCF: Ge 2p was, on average over 4 shifts, 0.04 eV (1%) too large. Each value is a layer's mean, in one small model, and atoms of one bonding differ by a few tenths of an eV in a glass. The core is frozen but for the hole."}], "members": [{"member": "25% (Si₀.₇₅Ge₀.₂₅, in a stack of SiO₂ on strained Si₀.₇₅Ge₀.₂₅(001))", "note": "The disorder of so small a cell leaves a built-in field of about 0.5 V/nm in the film, in HSE06, which shifts its levels with depth. The alloy's order has two planes of pure Si and two of half Ge in turn, which a trend with depth will follow. The three planes beside interface 2 have no Ge.", "HSE06": -7.94, "r²SCAN": -7.82, "PBEsol": -7.57}, {"member": "50% (Si₀.₅Ge₀.₅, in a stack of SiO₂ on strained Si₀.₅Ge₀.₅(001))", "note": "The disorder of so small a cell leaves a built-in field of about 0.5 V/nm in the film, in HSE06, which shifts its levels with depth. In our DFT code's HSE06 its barrier for electrons from Si₀.₅Ge₀.₅ into amorphous SiO₂, as a mean over its interfaces, is 0.70 eV (23%) under one laboratory's measurement.", "HSE06": -7.7, "r²SCAN": -7.59, "PBEsol": -7.35}], "agreement": {"margin": 0.1, "all methods": {"on_each_member's_sign": {"agree": 2, "disagree": 0}, "on_each_pair's_order": {"agree": 1, "disagree": 0}}, "r²SCAN against HSE06": {"on_each_member's_sign": {"agree": 2, "disagree": 0}, "on_each_pair's_order": {"agree": 1, "disagree": 0}, "mean_difference": 0.115, "mean_absolute_difference_as_percent_of_the_mean_size": 1.5, "mean_absolute_difference_in_changes_between_members_as_percent_of_their_mean_size": 4.2}, "PBEsol against HSE06": {"on_each_member's_sign": {"agree": 2, "disagree": 0}, "on_each_pair's_order": {"agree": 1, "disagree": 0}, "mean_difference": 0.36, "mean_absolute_difference_as_percent_of_the_mean_size": 4.6, "mean_absolute_difference_in_changes_between_members_as_percent_of_their_mean_size": 8.3}}}]}